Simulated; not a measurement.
{"formula": "SrS", "space_group": "Fm-3m", "property": "the optical frequencies, with the atoms that move in each", "method": {"name": "lattice dynamics at Γ, starting from the crystal as relaxed in revTPSS", "program": "VASP 6.6.1", "run_in": "revTPSS", "as_run": ["VASP calculated the vibrations at Γ from displacements in revTPSS, for the relaxed crystal."], "in_general": "The harmonic frequencies at the zone centre of the primitive cell are calculated in the ground state's own method and magnetic order, for a metal or an insulator. They leave out the longitudinal shift, anharmonicity and the rest of the zone, so they can't show that a crystal is stable. Against 15 or more crystals' measurements, r²SCAN's and HSE06's highest frequency was typically 2 or 3% off, more if soft. Our DFT code gives the force constants, or VASP the forces on displaced atoms, from which our own scripts take them. The scripts impose the crystal's symmetry and the acoustic sum rule, and find the modes."}, "notes": ["VASP calculated the vibrations at Γ from displacements in revTPSS, for the relaxed crystal."], "values": {"lowest_optical_vibration_at_Γ_in_cm⁻¹": 183, "highest_vibration_at_Γ_without_the_longitudinal_shift_in_cm⁻¹": 183}, "structure": {"cell": {"a": 6.041}, "sites": [["Sr", "4a", 0, 0, 0], ["S", "4b", 0.5, 0.5, 0.5]], "relaxed_in": "revTPSS", "starting_structure": "a measured one from the Crystallography Open Database"}, "notes_on_the_results": {"notes": ["Optical vibrations at Γ in cm⁻¹: 183 (×3). Its kinetic energy is 73% S and 27% Sr. In a polar crystal these are the transverse frequencies.", "Each element's frequency in cm⁻¹, if one of its atoms moved in every primitive cell, all in step, with the other atoms held, as a root mean square over sites and directions: Sr 95 and S 156. The root mean square of all the frequencies at Γ, with the three acoustic ones as zero, is 129 cm⁻¹."]}, "run_times": {"this_calculation": ["VASP, revTPSS forces in one displaced cell for Γ phonons, 2 runs (2 atoms, 6×6×6 k-mesh): 23 to 29 s each on 16 vCPUs."]}}